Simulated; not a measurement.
{"fragment": "CH3CH2C", "formula": "C3H5", "face": "NiSi(010)", "about": "Part of a network of reactions for the thermal atomic layer deposition of NiSi on itself. The slab was cut from the crystal at rev-vdW-DF2's lattice (a = 5.156, b = 3.364, c = 5.600 Å), and is 6.7 Å thick, with its lowest 40% of atoms held and Ni and Si outermost. In rev-vdW-DF2 its surface energy is 16% above that of the lowest face that was tried, (111), at chemical potentials midway between those of the film's equilibria with its two neighbouring solids. In rev-vdW-DF2's tests of this slab with Cl, CO and an adatom, a finer k-mesh than the energies' moved an energy of adsorption by up to 0.01 eV (0.9%), a wider cell (where the site was the same) by 0.05 eV (3.9%), and more held layers by 0.03 eV (2.3%), where the percentages are of those energies' mean size. Large adsorbates in the wide cell also shift the top atoms sideways, by up to 0.5 Å, which those tests don't cover. ", "method": "Plane-wave PAW DFT. rev-vdW-DF2 made the structures and vibrations, from starts that learned potentials proposed, and r²SCAN+rVV10, optB88-vdW and RPBE are single points on those structures. optB88-vdW is close kin to rev-vdW-DF2, so their agreement shows little, and RPBE has no dispersion, so it binds large fragments too weakly. A star marks what is adsorbed. Each fragment is alone in its cell on a clean face, where a film that grows is crowded and rough. Energies are electronic, with no zero-point energy unless they say so. The slab is Ni40Si40, with its lowest 32 atoms held, in a cell of 1.16 nm² by 25 Å, with a dipole correction. Its k-mesh is 2×2 shifted for structures and 3×3 shifted for energies, which are extrapolated from a Gaussian smearing of 0.2 eV. Each energy had a search for lower electronic states. rev-vdW-DF2's also tested for a magnet, and the other methods have spin only where it found one. Free molecules and solids were relaxed in rev-vdW-DF2 too, in cells and meshes of their own, and each method has one cutoff for them and the slab. Atoms count as bonded within 1.22 times the sum of their covalent radii plus 0.1 Å, and hollows of different stacking aren't told apart. Wavenumbers are with the slab held still, so by the reduced mass the stretch of a bond to one of its atoms is too low, by up to about half where that atom is much the lighter.", "search": "The learned potential PET-MAD relaxed 112 starts, which were made by docking it at random sites. It then tried 64 changes to the lowest. Another learned potential relaxed 144 more starts. DFT relaxed 4 of the proposed structures.", "known_errors": ["Against 9 binding energies of H, O and small molecules on Ru, Rh and Ir, derived from measurements, the mean absolute error was 0.33 eV (29% of the mean size) in rev-vdW-DF2, 0.49 (43%) in r²SCAN+rVV10, 0.33 (29%) in optB88-vdW and 0.29 (25%) in RPBE. In rev-vdW-DF2, all of them were too strong. RPBE's error is mostly that of NH₃ and two alkanes, which it binds too weakly or not at all. In rev-vdW-DF2, 7 differences between them of over 0.2 eV (0.61 on average) were 25% off, and 100% had the right sign. So rev-vdW-DF2 missed our pass mark (0.2 eV and 25%, with differences under 50% off and 85% right in sign). Trends between faces are barely tested. No measured case had a halogen, a precursor or a large ligand, or was on Mo or a compound.", "A random 75 early fragments were searched again, about three times as hard and from another seed. In rev-vdW-DF2 that found a state over 0.1 eV lower (3% of a mean formation energy) in 6 of them, by at most 0.8 eV. The larger ones among them had had about 50 to 65 starts on PET-MAD, where later ones have 112."], "first_starts_that_became_something_else_on_PET-MAD": {"CH3CHCH*": 1}, "formation_energy_eV": {"reaction": "3 CH4(g) → CH3CH2C* + 3.5 H2(g)", "rev-vdW-DF2": 1.97, "r²SCAN+rVV10": 2.12, "optB88-vdW": 1.93, "RPBE": 2.86, "range": "0.93 eV, 42% of their mean size (0.19 eV without RPBE)", "signs": "agree"}, "in_rev-vdW-DF2": {"bonded": "C to 1 Ni and 2 Si", "bonds_to_the_slab_Å": {"C1–Si(s)": [1.86, 1.9], "C1–Ni(s)": [2.14]}, "own_bonds_Å": {"C1–C2": 1.52, "C2–H3": 1.1, "C2–H4": 1.1, "C2–C5": 1.54, "C5–H6": 1.1, "C5–H7": 1.1, "C5–H8": 1.1}, "bader_charge_e": -1.45, "bader_charges_e": {"C1": -1.52, "C2": 0.07, "H3": -0.0, "H4": -0.0, "C5": 0.03, "H6": -0.01, "H7": -0.0, "H8": -0.01}, "work_function_eV": {"clean": 5.01, "with_it": 4.74}, "d_band_centre_of_the_bonded_atoms_when_clean_eV": -1.77, "largest_move_of_a_slab_atom_Å": 0.2, "wavenumbers_cm-1": "60 73 159 196 268 357 477 609 785 896 1012 1050 1068 1236 1268 1351 1420 1436 1443 2901 2932 2934 2998 3008", "poses_and_their_eV_above_it_on_the_structures_mesh": [["C to 1 Ni and 2 Si", 0.0], ["C to 1 Ni and 2 Si", 0.03], ["C to 1 Ni and 2 Si", 0.06], ["C to 2 Ni and 1 Si", 0.43]], "structure_Å": "C1 0.00 0.00 0.98; C2 -0.31 0.30 2.44; H3 -1.24 -0.20 2.75; H4 -0.49 1.39 2.56; C5 0.84 -0.13 3.36; H6 1.01 -1.21 3.28; H7 0.60 0.11 4.41; H8 1.77 0.38 3.10; Si(s) 1.38 0.89 0.04; Si(s) -0.38 -1.60 0.11; Ni(s) -1.84 0.17 -0.10"}, "run_times": ["a search for a fragment's poses with the learned potential PET-MAD (88 atoms): 294 s on 16 vCPUs (Intel Xeon).", "relaxations with a learned potential, and not DFT (88 atoms): 21 s on one shared H100.", "rev-vdW-DF2 relaxation of a slab, 5 runs (80 to 88 atoms): 40 to 191 s each on 16 vCPUs (AMD EPYC, Intel Xeon).", "rev-vdW-DF2 single point on a slab, with a search for lower electronic states, 3 runs (80 to 88 atoms): 38 to 545 s each on 16 vCPUs (AMD EPYC, Intel Xeon).", "r²SCAN+rVV10 single point on a slab, with a search for lower electronic states, 2 runs (80 to 88 atoms): 423 to 477 s each on 16 vCPUs (Intel Xeon).", "optB88-vdW single point on a slab, with a search for lower electronic states, 2 runs (80 to 88 atoms): 35 to 167 s each on 16 vCPUs (AMD EPYC, Intel Xeon).", "RPBE single point on a slab, with a search for lower electronic states, 2 runs (80 to 88 atoms): 28 to 38 s each on 16 vCPUs (AMD EPYC).", "rev-vdW-DF2 force constants of an adsorbate by finite differences in the DFT code, 2 runs (88 atoms): 407 to 564 s each on 16 vCPUs (AMD EPYC, Intel Xeon)."]}